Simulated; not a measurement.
{"formula": "MgAl2S4", "space_group": "R-3m", "property": "point defect", "of": {"defect": "Al on S's site", "site_is_one_of": [["S", "6c", 0, 0, 0.1224], ["S", "6c", 0, 0, 0.2957]]}, "method": {"name": "HSE06 supercell at one k-point, with the atoms held where r²SCAN+rVV10 left them after a search in PBEsol, and corrected for its size", "program": "VASP 6.6.1, with our DFT code for the band gap and the permittivities, and pydefect 0.10.1 for the correction"}, "notes": ["Charges from +3 to −3 were calculated, in a supercell of 49 atoms whose images lie 9.8 Å apart. There, at one mean-value k-point, away from Γ, VASP relaxed 22 defect structures with PBEsol, and then, with r²SCAN+rVV10, the best at each charge that the defect held. A relaxation stops, often at its first step in the second functional, once it is predicted to gain under 4 meV more in the first or 8 meV in the second, and that gain is counted. One that runs out of steps may have up to 50 meV left. The size correction (after Kumagai and Oba) uses a static permittivity of 5.8 to 8.6 by axis.", "VASP then ran HSE06 on six of the defect's structures and on the perfect cell, with the atoms held. Those are the states that were stable in r²SCAN or might become so, and the hybrid hasn't tested any other charge. The valence-band top is the perfect cell's highest level, moved by r²SCAN's step from its k-point to the true top, and the gap of 3.0 eV is HSE06's by our DFT code.", "The remaining notes are on the crystal's structure and ground state.", "The gap in r²SCAN+rVV10 is typically 20 to 30% too narrow, by our tests."], "caution": "Some of these results are doubtful; see the notes after them.", "structure": {"cell": {"a": 3.685, "c": 36.643}, "sites": [["Mg", "3a", 0, 0, 0], ["Al", "6c", 0, 0, 0.2369], ["S", "6c", 0, 0, 0.1224], ["S", "6c", 0, 0, 0.2957]], "relaxed_in": "r²SCAN+rVV10", "starting_structure": "a calculated one from the Materials Project"}, "values": {"host_band_gap_eV": 2.98, "stable_charges": null, "transition_levels": [{"charges": "+3/+1", "above_valence_band_eV": 1.51, "below_conduction_band_eV": 1.47}, {"charges": "+1/-1", "above_valence_band_eV": null, "below_conduction_band_eV": null}, {"charges": "-1/-3", "above_valence_band_eV": 2.65, "below_conduction_band_eV": 0.33}]}, "ground_state": {"method": "r²SCAN+rVV10", "program": "our DFT code", "energy_above_hull_meV_per_atom": 38, "magnetic_order": "none"}, "notes_on_the_results": {"notes": ["As the Fermi level rises through the gap, the defect's charge seems to go from +3 to +1, then −1, then −3. (+3/+1) lies 1.51 eV above the valence-band top and 1.47 eV below the conduction-band bottom. It takes more than one electron at once (negative U), and there the charge +2 lies 0.11 eV higher. (+1/−1) isn't settled: at a charge of 0, the search for a trapped electron found only one that has at most a quarter of its orbital on any one atom, and whose depth this method can't give. Whatever that state's energy, the charges +1 and −1 cross 1.75 eV above the valence-band top and 1.23 eV below the conduction-band bottom, so the donor level is at least that deep. The charge of −1 may not be stable at all, since the state at a charge of 0 may lie lower. (−1/−3) lies 2.65 eV above the valence-band top and 0.33 eV below the conduction-band bottom. It takes more than one electron at once (negative U), and there the charge −2 lies 0.17 eV higher.", "Counting from the valence-band top, the study from r²SCAN+rVV10's energies, in the same gap, has (+3/+1) at 1.51 eV; (+1/−1) unsettled at 1.70 eV; (−1/−3) at 2.66 eV.", "At a charge of −3, it has 4 Al at 2.49 to 2.82 Å, where S had 3 Al at 2.33 Å, and lies 0.7 Å off the site. At a charge of −1, it has 3 Al at 2.45 Å, where S had 3 Al at 2.33 Å. At a charge of +1, it has 2 S at 2.45 Å and 3 Al at 2.49 to 2.85 Å, where S had 3 Al at 2.33 Å, and lies 1.7 Å off the site, and 2 Al atoms have moved 1.6 Å away from the defect's site. At a charge of +3, it has 3 S at 2.26 to 2.42 Å and 1 Al at 2.42 Å, where S had 3 Al at 2.33 Å (of which 2 Al are now 3.43 to 3.61 Å away), and lies 2.0 Å off the site, and 2 Al atoms have moved 1.4 to 1.8 Å away from the defect's site.", "It didn't settle on every site, so a lower one may have been missed.", "No charge more positive than +3 was calculated, though it may reach one, so a level may be missing. At a charge of +3 it has moved so far that it is really an interstitial beside a vacancy. Only the nearest neighbours are listed, so longer bonds may be left out.", "The study in r²SCAN has these doubts, which the hybrid hasn't tested. A separate search, for the crystal's doping limits, found this defect lower, with a formation energy at the valence-band top of −2.01 eV at a charge of +3, −0.90 eV at +2 and 0.60 eV at +1, though perhaps on another site. So a stable charge or a level may be missing or wrong here.", "HSE06 often makes so wide a gap too narrow, by a few tenths of an eV or, in the widest, by over 2 eV, so levels may lie further from one edge or both than is given, and one just inside the true gap may be missed.", "The remaining notes are on the crystal's structure and ground state.", "The crystal lies 38 meV per atom above another structure of this formula, a measured one (COD 1536643) in space group Pnma."], "on_the_method": {"known_error": "This sort of defect wasn't checked systematically, but donors' levels deeper than 0.1 eV were 0.3 eV from measured ones on average, and anion vacancies' 0.5 eV."}}, "run_times": {"this_property": ["Our DFT code, r²SCAN single point, 2 runs (7 atoms): 4 s (100 k-points) and 5 s (256 k-points) on 4 vCPUs (AMD EPYC).", "Our DFT code, r²SCAN single point with band energies, 2 runs (7 atoms, 100 k-points): 4 s (bands at 19 k-points) and 5 s (bands at 59 k-points) on 4 vCPUs (AMD EPYC).", "Our DFT code, HSE06 single point with band energies (7 atoms, 100 k-points, bands at 2 k-points): 28 s on 16 vCPUs (AMD EPYC).", "Our DFT code, r²SCAN single point with band energies (7 atoms, 128 k-points, bands at 4 k-points): 8 s on 4 vCPUs (AMD EPYC).", "Our DFT code, r²SCAN DFPT Γ-point phonons, permittivity and Born charges with their ground state (7 atoms, 121 k-points, further k-points of its own for the field's response): 15 s on 16 vCPUs (AMD EPYC).", "pydefect, finite-size charge corrections, 37 runs: 2 to 4 s each on 4 vCPUs (AMD EPYC), summing to 85 s.", "Its runs, timed or not, include those on the perfect crystal, and the semilocal search for the defect's structures."]}}